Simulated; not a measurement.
{"formula": "Bi7O5F11", "space_group": "C2", "property": "an insulator's band gap by Slater's half-occupation idea, a semilocal stand-in for GW", "method": {"name": "the DFT-1/2 method, starting from the crystal as relaxed in r²SCAN", "program": "VASP 6.6.1; Quantum ESPRESSO 7.5 for the free atoms' tabulated potentials", "run_in": "PBEsol-1/2", "in_general": "Ferreira, Marques and Teles's method (2008) adds to PBEsol the change in an atom's potential on losing half an electron, cut off to give the widest gap. It is self-consistent, without spin–orbit coupling. Against Tran and Blaha's measured gaps (2017), ours average 0.3 eV too wide for 32 semiconductors (at worst 1.0), and too narrow for five wide-gap oxides (0.5), seven wide-gap halides (1.0), and copper(I) oxide and halides (0.9). Quantum ESPRESSO's atomic code gives that change in the potential, and VASP the levels. Our own scripts trim the change, add it to the PAW data, choose the shells and radii, and find the band edges.", "caveats": ["Its base functional and its rule for d shells were kept here partly because the alternatives overshot measured gaps further, and this crystal may have been among those compared."]}, "structure": {"cell": {"a": 13.547, "b": 5.536, "c": 9.178, "beta": 95.73}, "sites": [["Bi", "2a", 0, 0, 0], ["Bi", "4c", 0.0693, 0.6078, 0.7119], ["Bi", "4c", 0.1251, 0.0232, 0.4206], ["Bi", "4c", 0.193, 0.5953, 0.1392], ["O", "2b", 0, 0.8096, 0.5], ["O", "4c", 0.0573, 0.8233, 0.2257], ["O", "4c", 0.107, 0.7295, 0.9499], ["F", "2b", 0, 0.3037, 0.5], ["F", "4c", 0.0578, 0.3321, 0.2169], ["F", "4c", 0.1418, 0.972, 0.6918], ["F", "4c", 0.179, 0.2434, 0.981], ["F", "4c", 0.1894, 0.6587, 0.4643], ["F", "4c", 0.2439, 0.9671, 0.2419]], "relaxed_in": "r²SCAN", "starting_structure": "a measured one from the Crystallography Open Database"}, "values": {"band_gap_in_PBEsol-1/2_in_eV": 5.78, "excess_of_the_least_direct_gap_over_the_band_gap_in_PBEsol-1/2_in_eV": 0.02}, "notes_on_the_results": {"notes": ["Band gap in PBEsol-1/2, by VASP, on the structure that r²SCAN gave: 5.78 eV, indirect, from a point near k = (0.81, 0, 0.32) to the zone-boundary point k = (0, 0, 0.5). The least direct gap is 5.81 eV, at the zone-boundary point k = (0, 0, 0.5). Here k is in the reciprocal axes of the conventional cell.", "In plain PBEsol, the valence top's projection on the atoms' orbitals is 52% O p, 19% F p and 19% Bi s. F 2p and Bi 6s each held at least a quarter of the top at a later stage, once another shell had been corrected. Half an electron was taken from each of O 2p, F 2p and Bi 6s.", "The radii were scanned on a coarser k-mesh, where plain PBEsol gives a gap of 3.97 eV. Each shell was scanned with the other kept shells corrected. With O 2p's potential cut off at 1.33, 1.56 and 1.82 Å, the gap is 5.74, 5.84 and 5.68 eV, against 4.35 without it, so 1.53 Å was taken, at the peak of a curve through those. With F 2p's potential cut off at 0.99, 1.16 and 1.36 Å, the gap is 5.78, 5.84 and 5.77 eV, against 4.94 without it, so 1.15 Å was taken, at the peak of a curve through those. With Bi 6s's potential cut off at 0.86, 1.01 and 1.18 Å, the gap is 5.81, 5.84 and 5.81 eV, against 5.67 without it, so 1.01 Å was taken.", "With the correction, the projection is 51% O p, 29% Bi s and 11% F p at the valence top, and 78% Bi p at the conduction bottom. Spin–orbit coupling, which is left out, would lower a bottom of Bi p and narrow the gap.", "Band gap in r²SCAN itself, by our DFT code in the ground state: 4.53 eV, indirect, from a point near k = (0, 0.35, 0.5) to the zone-boundary point k = (1, 0, 0)."]}, "run_times": {"this_calculation": ["VASP, PBEsol-1/2 ground state and band-edge search, with the coarser runs that choose the correction (23 atoms, 30 k-points): 20 min on 16 vCPUs (AMD EPYC)."]}}